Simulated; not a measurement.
{"formula": "Ra2La4CuPtO10", "space_group": "Cmmm", "property": "relaxed structure and formation energy", "method": {"name": "r²SCAN", "program": "dft", "known_error": "On oxides and halides in our tests, it missed measured formation enthalpies by 0.07 eV per atom and volumes by 1% on average."}, "notes": ["A learned potential took the relaxation's first steps, and DFT finished it. No distortion of lower symmetry was looked for, except any that an order of spins or orbitals brings, so the crystal may be unstable against one.", "The values with spin–orbit coupling rest on a further run, with no atom moved and the spins started along c. All the others leave it out.", "The hull is built from a list of measured and predicted phases of these elements, in the same method. Most of those were relaxed by a learned potential and then loosely by DFT, which in a few left the potential's cell as it was.", "In our tests the cohesive energies of 22 transition metals missed by 0.4 eV per atom on average, and a compound carries its elements' errors in proportion.", "A label such as La1 counts that element's sites, in the structure's order.", "Our list of phases has no other structure of this formula, so none was compared.", "Nearly all the compounds of Ra from which the hull is built are copies of like elements' compounds, so a missing competing phase is likelier than usual.", "r²SCAN binds monovalent Cu in oxides too weakly against divalent Cu and the metal, by about 0.1 eV for each Cu atom in our test against measurement. So it makes Cu₂O unstable against CuO and Cu, though the real one is stable.", "Radium has no stable isotope, so this crystal is radioactive.", "With spin–orbit coupling a gap in r²SCAN is usually too narrow, so it needn't be nearer the real one than the gap without.", "r²SCAN can choose the wrong magnetic order, or give one to a crystal that really has none."], "caution": "Some of these results are doubtful; see the notes after them.", "structure": {"cell": {"a": 9.745, "b": 9.825, "c": 5.942}, "sites": [["Ra", "4e", 0.25, 0.25, 0], ["La", "4h", 0.1731, 0, 0.5], ["La", "4j", 0, 0.3223, 0.5], ["Cu", "2a", 0, 0, 0], ["Pt", "2b", 0.5, 0, 0], ["O", "4f", 0.25, 0.25, 0.5], ["O", "8n", 0, 0.1356, 0.2412], ["O", "8o", 0.3585, 0, 0.2471]], "relaxed_in": "r²SCAN", "before_relaxation": {"source": "a guess, made by putting other elements into another crystal's structure, with its cell estimated from like compounds, by learned potentials and a fit to DFT's volumes", "space_group": "Cmmm", "cell": {"a": 9.737, "b": 9.795, "c": 5.93}, "sites": [["Ra", "4e", 0.25, 0.25, 0], ["La", "4h", 0.1705, 0, 0.5], ["La", "4j", 0, 0.3242, 0.5], ["Cu", "2a", 0, 0, 0], ["Pt", "2b", 0.5, 0, 0], ["O", "4f", 0.25, 0.25, 0.5], ["O", "8n", 0, 0.1369, 0.2456], ["O", "8o", 0.3579, 0, 0.2491]]}}, "values": {"formation_energy_eV_per_atom": -2.861, "energy_above_hull_meV_per_atom": 0, "cohesive_energy_eV_per_atom": 6.01, "band_gap_eV": 1.49, "gap_is_direct": false, "least_direct_gap_eV": 1.55, "density_g_per_cm3": 8.33, "volume_Å3_per_atom": 15.8, "magnetic_order": "ferromagnetic", "kind_of_order_is_decided_in_this_method": false, "net_moment_μB_per_formula_unit": 1.0, "formation_energy_with_spin_orbit_eV_per_atom": -2.86, "band_gap_with_spin_orbit_eV": 1.38, "dimensions_of_bonding": 3, "is_polar": false, "nearest_neighbours_Å": {"Cu–O": 1.96, "Pt–O": 2.01, "La–O": 2.35, "Ra–O": 2.97}, "neighbours": {"Ra": "10 O (2 at 2.97, 4 at 3.04 and 4 at 3.05 Å)", "La1 and La2": "8 O at 2.35 to 2.68 Å", "Cu": "4 O at 1.96 Å [CuO₄ square, angles 86 to 94°]", "Pt": "4 O at 2.01 Å [PtO₄ square, angles 86 to 94°]", "O1": "4 La (2 at 2.54 and 2 at 2.57 Å) and 2 Ra at 2.97 Å", "O2": "1 Cu at 1.96 Å, 3 La (1 at 2.39 and 2 at 2.64 Å) and 2 Ra at 3.04 Å", "O3": "1 Pt at 2.01 Å, 3 La (1 at 2.35 and 2 at 2.68 Å) and 2 Ra at 3.05 Å"}, "shortest_distances_of_other_pairs_Å": {"La–La": 3.37, "La–Cu": 3.42, "La–Pt": 3.45, "Ra–Cu": 3.46, "Ra–Pt": 3.46, "Ra–La": 3.91}, "lowest_mixture_of_other_formulas": [{"formula": "RaLa2PtO5", "space_group": "P4/mbm", "share_of_atoms": 0.444, "formation_energy_eV_per_atom": -2.875, "structure_is_by_analogy": true}, {"formula": "Ra2LaCu3O6", "space_group": "P4/mmm", "share_of_atoms": 0.222, "formation_energy_eV_per_atom": -2.034, "structure_is_by_analogy": true}, {"formula": "La2O3", "space_group": "P-3m1", "share_of_atoms": 0.185, "formation_energy_eV_per_atom": -3.683, "structure_is_from": "the Materials Project"}, {"formula": "RaLa2O4", "space_group": "Pnma", "share_of_atoms": 0.086, "formation_energy_eV_per_atom": -3.375, "structure_is_by_analogy": true}, {"formula": "Ra2LaPtO6", "space_group": "Fm-3m", "share_of_atoms": 0.062, "formation_energy_eV_per_atom": -2.374, "structure_is_by_analogy": true}], "energy_above_that_mixture_meV_per_atom": -11}, "notes_on_the_results": {"notes": ["The lowest orders that were compared lie within 1 meV per magnetic atom of each other, so in this method the crystal would order only below about 10 K, if at all, unless other pairs of spins couple more strongly.", "Through its 10 O, Ra shares faces with 8 La, edges with 4 Ra, 2 Cu and 2 Pt, and corners with 2 Ra and 8 La. Through its 8 O, La1 shares faces with 4 Ra and 5 La, edges with 2 Cu, and corners with 4 Ra, 2 La and 2 Pt. Through its 8 O, La2 shares faces with 4 Ra and 5 La, edges with 2 Pt, and corners with 4 Ra, 2 La and 2 Cu. Through its 4 O, Cu shares edges with 4 Ra and 4 La, and corners with 4 La. Through its 4 O, Pt shares edges with 4 Ra and 4 La, and corners with 4 La.", "The formation energy is relative to bcc Ra, double hcp La, fcc Cu, fcc Pt and O₂ molecules.", "The relaxed crystal is itself among the listed phases, one built by analogy with a form of Ba₂La₄CuPtO₁₀.", "The magnetic order is undecided, since the lowest states are too close to rank with confidence.", "The band gap runs from the top of the valence bands at a point near k = (0.03, 0.56, 0.32) in the majority spin to the bottom of the conduction bands at the zone-boundary point k = (0.5, 0.5, 0.5) in the other. The least direct gap within one spin lies at a point near k = (0, 0.66, 0.5). Here k is in the reciprocal axes of the conventional cell.", "Without a U, the gap in r²SCAN of a compound with moments on an open d shell can be several times too narrow."]}, "run_times": {"relaxation_and_ground_state": ["The learned potential PET-MAD, first guess at the structure, which DFT may not use (18 atoms): 11 s on 4 vCPUs (AMD EPYC).", "r²SCAN single point, 9 runs: from 17 s (18 atoms, 24 k-points, light settings) to 96 s (36 atoms, 12 k-points, spin-polarised, light settings) on 4 vCPUs (Intel Xeon), summing to 6.7 min.", "r²SCAN single point, 4 runs (spin-polarised): from 10 s (36 atoms, 12 k-points, light settings) to 79 s (36 atoms, 64 k-points) on 16 vCPUs, summing to 2.7 min.", "r²SCAN relaxation (18 atoms, 32 k-points, spin-polarised, 8 steps): 47 s on 16 vCPUs (AMD EPYC).", "r²SCAN single point with band energies, 3 runs (18 atoms, 128 k-points, spin-polarised): from 52 s (bands at 55 k-points) to 70 s (bands at 15 k-points) on 16 vCPUs (Intel Xeon), summing to 3.1 min.", "r²SCAN single point with band energies (18 atoms, 24 k-points, bands at 16 k-points, spin-polarised): 58 s on 4 vCPUs (Intel Xeon).", "r²SCAN+SOC single point with band energies, 2 runs (18 atoms, 24 k-points): 2.5 min (bands at 16 k-points) and 7.7 min (with a search for the band edges over many further k-points) on 16 vCPUs.", "Together these used 5.0 vCPU-hours."]}}